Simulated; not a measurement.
{"formula": "Co2SiO4", "space_group": "Pnma", "property": "the elastic constants, and the bulk, shear and Young's moduli", "method": {"name": "small strains, starting from the crystal as relaxed in vdW-DF3-opt2", "program": "VASP 6.6.1", "run_in": "vdW-DF3-opt2", "as_run": ["VASP strained the relaxed crystal, in vdW-DF3-opt2."], "in_general": "The cell is strained slightly along each independent direction, its atoms are relaxed, and the elastic constants are read from the stresses, in the ground state's own method and magnetic order. The moduli are Hill's means for a dense polycrystal at 0 K. They say how a perfect crystal gives at first, and nothing of when it yields or breaks. Our DFT code, VASP or ABINIT gives the forces and stresses, and our own scripts fit the constants to them. Outside our DFT code they also relax the atoms, and they correct VASP's stress for its cutoff.", "caveats": ["The ground state's runs didn't search the filling of the open d or f shell, so a state of lower energy, perhaps with a gap, may have been missed."]}, "notes": ["VASP strained the relaxed crystal, in vdW-DF3-opt2."], "structure": {"cell": {"a": 10.018, "b": 5.894, "c": 4.844}, "sites": [["Co", "4a", 0, 0, 0], ["Co", "4c", 0.2306, 0.25, 0.4928], ["Si", "4c", 0.4067, 0.25, 0.9275], ["O", "4c", 0.0594, 0.25, 0.7122], ["O", "4c", 0.4078, 0.25, 0.2652], ["O", "8d", 0.1636, 0.5274, 0.2783]], "relaxed_in": "vdW-DF3-opt2", "starting_structure": "a measured one from the Crystallography Open Database"}, "values": {"bulk_modulus_in_GPa": null, "shear_modulus_in_GPa": null, "Young's_modulus_in_GPa": null}, "notes_on_the_results": {"notes": ["Stiffness: no result. A strained cell's calculation didn't finish."]}, "run_times": {"this_calculation": ["The learned potential PET-OMat, finite-difference Hessian to precondition DFT's relaxation, 4 runs (28 atoms): 11 to 13 s each on 4 vCPUs (Intel Xeon), summing to 48 s.", "VASP, vdW-DF3-opt2 relaxation in a fixed cell for the elastic constants, 3 runs (28 atoms, 720 k-points, spin-polarised): from 5.7 h (5 steps) to 9.9 h (7 steps) on 32 vCPUs (AMD EPYC), summing to 25 h.", "VASP, vdW-DF3-opt2 relaxation in a fixed cell for the elastic constants, unfinished (28 atoms, 720 k-points, spin-polarised): 10 h on 32 vCPUs (AMD EPYC).", "Together these used 1110 vCPU-hours."]}}